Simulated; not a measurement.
{"formula": "YBi3O6", "space_group": "R-3", "property": "spin–orbit splittings at the band edges", "method": {"name": "r²SCAN with spin–orbit coupling", "program": "dft", "known_error": "In our tests on 11 semiconductors with no atom heavier than tellurium, r²SCAN's split-off energies were typically 5% under the measured ones (in Carrier and Wei, arXiv:cond-mat/0403409), while its gaps are usually too narrow, and its spin splittings have had only one test against measurement (Sakano et al., arXiv:1205.3005)."}, "notes": ["The bands, and so the gap, were made self-consistent with spin–orbit coupling, with no atom moved.", "The crystal has an inversion, which with time reversal keeps every level twofold, so no band's spins are split.", "Coordinates of k are in the reciprocal axes of the conventional cell.", "The remaining notes are on the crystal's structure and ground state.", "With spin–orbit coupling a gap in r²SCAN is usually too narrow, so it needn't be nearer the real one than the gap without."], "values": {"r²SCAN_gap_without_the_coupling_eV": 2.84, "r²SCAN_gap_with_the_coupling_eV": 2.59, "valence_top_at": "Γ", "conduction_bottom_at": "zone-boundary point k = (0, 1, 0.5)", "valence_spin_splitting_meV": 0, "valence_spin_splitting_coefficient_α_eV_Å": 0, "conduction_spin_splitting_meV": 0, "conduction_spin_splitting_coefficient_α_eV_Å": 0}, "structure": {"cell": {"a": 10.379, "c": 11.126}, "sites": [["Y", "3a", 0, 0, 0], ["Y", "3b", 0, 0, 0.5], ["Bi", "18f", 0.0496, 0.2561, 0.2078], ["O", "18f", 0.0212, 0.1739, 0.8649], ["O", "18f", 0.0517, 0.2044, 0.3917]], "relaxed_in": "r²SCAN", "starting_structure": "a calculated one from the Materials Project"}, "ground_state": {"method": "r²SCAN", "program": "dft", "energy_above_hull_meV_per_atom": 88, "magnetic_order": "none"}, "notes_on_the_results": {"notes": ["Without the coupling, neither edge is a threefold level that lies clear of the other bands, so no split-off energy is given.", "The remaining notes are on the crystal's structure and ground state.", "Without spin–orbit coupling, a wide gap in r²SCAN of an oxide of Bi is typically within about 10% of the measured edge of absorption."]}, "run_times": {"this_property": ["r²SCAN+SOC single point with band energies (20 atoms, 32 k-points, with a search for the band edges over many further k-points): 17 s on 16 vCPUs (AMD EPYC)."]}}